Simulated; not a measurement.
{"material": "amorphous Sb₃₅As₂₀Sn₁₅Se₃₀", "nominal_atomic_percent": {"As": 20.0, "Sb": 35.0, "Se": 30.0, "Sn": 15.0}, "how_its_cells_were_made": "A learned potential (a NEP) cooled 6 melts of about 100 atoms (starting temperature 1200 K) at 0.7 to 2.1 K/ps, under 0.3 GPa, and another, PET-MAD, annealed them. VASP, in r²SCAN+rVV10 without spin, then relaxed each glass's atoms and volume at 0 K. The melts were cooled under a load, which was chosen to bring six trial glasses near their measured densities. So fast a quench leaves more disorder than a real glass has, and the composition may really crystallise or unmix.", "remarks": ["Some of these results are doubtful; see the notes after them."], "cell": "Number 4 of 5. One cell's values scatter about the glass's.", "atoms_in_the_cell": {"As": 20, "Sb": 36, "Se": 30, "Sn": 15}, "structure": {"method": "A learned potential's quench, last relaxed in r²SCAN+rVV10 by our DFT code.", "cubic_cell_side_angstrom": 14.294, "positions_angstrom": {"As": [[9.0, 6.68, 2.95], [1.34, 12.05, 1.95], [11.36, 0.07, 11.83], [5.25, 7.15, 13.16], [13.94, 12.06, 11.68], [8.01, 9.51, 11.75], [13.5, 2.23, 2.49], [6.78, 8.15, 5.94], [9.67, 1.56, 12.82], [2.01, 10.5, 3.75], [3.57, 3.52, 9.05], [1.37, 2.79, 1.36], [5.62, 8.81, 11.38], [0.77, 3.73, 6.09], [8.96, 9.01, 3.63], [6.84, 1.42, 9.93], [9.87, 13.66, 10.01], [4.81, 11.03, 12.03], [3.09, 2.17, 2.97], [9.73, 6.02, 6.48]], "Sb": [[1.37, 5.79, 7.7], [12.92, 4.65, 3.47], [9.1, 3.43, 2.26], [13.22, 13.08, 2.49], [1.9, 11.71, 6.32], [12.59, 1.97, 10.38], [1.29, 5.32, 2.44], [11.06, 9.47, 7.34], [3.3, 7.41, 0.72], [2.28, 14.25, 4.33], [7.57, 11.3, 13.73], [4.17, 9.99, 1.89], [4.34, 1.55, 10.7], [6.7, 5.66, 9.64], [10.82, 9.38, 1.68], [1.07, 6.85, 11.44], [13.79, 0.66, 4.69], [8.3, 3.51, 10.7], [10.1, 0.91, 1.04], [2.95, 4.32, 4.63], [7.84, 14.01, 11.76], [11.91, 10.59, 12.57], [10.29, 11.85, 0.35], [4.67, 7.35, 7.48], [12.22, 10.74, 3.87], [4.19, 5.6, 11.18], [0.04, 8.78, 3.38], [0.37, 14.12, 13.24], [13.11, 12.15, 8.96], [5.4, 4.46, 7.34], [7.51, 5.75, 4.99], [9.41, 7.55, 8.66], [1.77, 1.94, 7.82], [11.02, 7.8, 4.91], [10.47, 11.06, 10.08], [14.18, 10.05, 0.76]], "Se": [[12.89, 0.46, 8.33], [13.04, 8.06, 10.79], [11.48, 5.03, 1.27], [13.17, 12.25, 6.25], [9.65, 2.7, 8.56], [5.48, 12.79, 2.69], [13.67, 7.32, 7.03], [6.12, 11.75, 10.17], [6.86, 9.53, 1.19], [10.32, 2.28, 4.97], [0.14, 5.64, 13.66], [2.92, 7.69, 5.48], [9.36, 12.96, 3.72], [0.38, 4.74, 9.89], [4.02, 3.46, 12.61], [0.69, 1.69, 11.46], [3.67, 1.07, 6.26], [1.97, 12.74, 9.12], [6.8, 2.25, 3.35], [8.92, 7.55, 12.69], [4.48, 11.21, 6.7], [1.72, 9.12, 13.37], [11.02, 4.99, 11.99], [7.78, 4.2, 0.01], [5.94, 0.86, 14.14], [5.2, 6.11, 2.46], [9.02, 11.13, 7.14], [7.22, 14.05, 6.56], [2.36, 8.78, 9.49], [2.82, 13.34, 12.96]], "Sn": [[12.02, 7.15, 13.37], [10.01, 13.65, 6.36], [5.36, 3.29, 0.94], [5.0, 8.25, 4.0], [11.49, 3.87, 6.85], [2.2, 10.98, 11.14], [7.83, 2.39, 6.13], [4.61, 13.31, 8.37], [3.72, 14.21, 1.11], [7.5, 0.05, 2.08], [11.92, 5.91, 9.52], [0.37, 9.65, 8.01], [12.69, 3.53, 13.56], [7.43, 6.85, 0.63], [7.24, 11.72, 5.01]]}}, "density": {"method": "The volume that VASP's r²SCAN+rVV10 gave after the learned potential's quench.", "known_error": "It was about 4% under the measured density in 32 chalcogenide glasses and films.", "g_per_cm3": 5.7}, "thermal_conductivity": {"method": "Calculated by the harmonic theory of Allen and Feldman, in r²SCAN+rVV10 without spin, by our plane-wave PAW DFT code. That relaxed the cell's atoms again at its volume, to 0.003 eV/Å, and found its force constants by perturbation theory, at 300 eV and Γ. They were interpolated to 4×4×4 wavevectors. The long-ranged forces of the Born charges are left out in this cell, where the filled and empty levels at that k-point, which may be a defect's, lie within 0.5 eV, and the levels there are smeared by 0.05 eV. A mode's diffusivity sums its couplings to the others by the heat flux, and we gave that sum's delta function a Gaussian's standard deviation of 0.35 meV, which is four spacings of the lower half of the modes. The modes have Bose–Einstein statistics, and the structure is frozen at every temperature. Anharmonicity, the long free paths of sound waves, any electrons' heat and a film's interfaces are left out.", "known_error": "It usually reads low, and it failed its check on changes. For about 35 chalcogenide glasses and films at room temperature, it gave a median of about 0.75 of the measured value, and 0.6 to 1.15 for eight in ten. Most bulk selenides read about 0.7, as did Ge₂Sb₂Te₅, the best-measured film, while one laboratory's films and two Te-rich glasses mostly read high. It followed the changes among bulk Ge–Ga–Se glasses, but among like tellurides it did worse than assuming none. Other temperatures are unchecked, and many such glasses soften or crystallise below 600 K.", "at_300_k_w_per_m_k": 0.182, "along_x_y_and_z_at_300_k_w_per_m_k": [0.182, 0.175, 0.19], "by_temperature_w_per_m_k": {"100 K": 0.167, "150 K": 0.176, "200 K": 0.18, "250 K": 0.181, "300 K": 0.182, "400 K": 0.183, "500 K": 0.184, "600 K": 0.184}}, "notes_on_the_results": {"remarks": ["1 of the 6 melts showed Bragg peaks at first, and ended amorphous only when cooled again, faster.", "1 of the 6 melts ended with crystallites or stacked layers, and is left out."]}, "run_times": ["r²SCAN+rVV10 relaxation, perturbation theory and Allen–Feldman sums in our DFT code (101 atoms): 997 s on 16 vCPUs (AMD EPYC)."]}